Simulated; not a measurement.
{"formula": "TlAgF2", "space_group": "Amm2", "property": "relaxed structure and formation energy", "method": {"name": "r²SCAN", "program": "our DFT code", "known_error": "On oxides and halides in our tests, it missed measured formation enthalpies by 0.07 eV per atom and volumes by 1% on average. Its competing phases and elements may have used any of our builds. Put on one zero, their energies agreed within 0.13 meV per atom in nine of ten, but about one magnetic run in fifty ended in another state."}, "notes": ["A learned potential took the relaxation's first steps, and DFT finished it. No distortion of lower symmetry was looked for, except any that an order of spins or orbitals brings, so the crystal may be unstable against one.", "The values with spin–orbit coupling rest on a further run, with no atom moved. All the others leave it out. In our tests on six compounds, our DFT code and VASP differed by 0.01 eV per atom on average in the coupling's effect on the formation energy.", "The hull is built from a list of measured and predicted phases of these elements, in the same method. Most of those were relaxed by a learned potential and then loosely by DFT, which in a few left the potential's cell as it was.", "In our tests the cohesive energies of 22 transition metals missed by 0.4 eV per atom on average, and a compound carries its elements' errors in proportion.", "Without spin–orbit coupling, which lowers free atoms of Tl, Pb, Bi and Po, the cohesive energy is too high.", "A label such as F1 counts that element's sites, in the structure's order.", "The formation energy is relative to hcp Tl, fcc Ag and F₂ molecules.", "Our list of phases has no other structure of this formula, so none was compared.", "r²SCAN puts Cu's and Ag's filled d levels too high, so such a compound's gap is typically 1 to 2 eV too narrow, and can close."], "structure": {"cell": {"a": 3.459, "b": 3.673, "c": 10.587}, "sites": [["Tl", "2a", 0, 0, 0], ["Ag", "2b", 0.5, 0, 0.2193], ["F", "2a", 0, 0, 0.7783], ["F", "2b", 0.5, 0, 0.4371]], "relaxed_in": "r²SCAN", "before_relaxation": {"source": "a calculated one from the Open Quantum Materials Database", "space_group": "Amm2", "cell": {"a": 3.507, "b": 3.598, "c": 10.517}, "sites": [["Tl", "2a", 0, 0, 0], ["Ag", "2b", 0.5, 0, 0.216], ["F", "2a", 0, 0, 0.7716], ["F", "2b", 0.5, 0, 0.4375]]}}, "values": {"formation_energy_eV_per_atom": -1.504, "energy_above_hull_meV_per_atom": 52, "cohesive_energy_eV_per_atom": 3.18, "band_gap_eV": 1.51, "gap_is_direct": false, "least_direct_gap_eV": 1.98, "density_g_per_cm3": 8.65, "volume_Å3_per_atom": 16.81, "magnetic_order": "none", "formation_energy_with_spin_orbit_eV_per_atom": -1.467, "band_gap_with_spin_orbit_eV": 1.43, "least_direct_gap_with_spin_orbit_eV": 1.86, "dimensions_of_bonding": 3, "is_polar": true, "nearest_neighbours_Å": {"Ag–F": 2.31, "Tl–F": 2.35}, "neighbours": {"Tl": "5 F (1 at 2.35 and 4 at 2.61 Å) and 2 Ag at 2.89 Å", "Ag": "5 F (1 at 2.31 and 4 at 2.60 Å) and 2 Tl at 2.89 Å", "F1": "1 Tl at 2.35 Å and 4 Ag at 2.60 Å", "F2": "1 Ag at 2.31 Å and 4 Tl at 2.61 Å"}, "shortest_distances_of_other_pairs_Å": {"Tl–Tl": 3.46, "Ag–Ag": 3.46}, "lowest_mixture_of_other_formulas": [{"formula": "Tl3F5", "space_group": "Pnma", "share_of_atoms": 0.5, "formation_energy_eV_per_atom": -2.007, "structure_is_from": "Alexandria"}, {"formula": "Ag2F", "space_group": "P-3m1", "share_of_atoms": 0.375, "formation_energy_eV_per_atom": -0.847, "structure_is_from": "the Materials Project"}, {"formula": "TlF", "space_group": "Pbcm", "share_of_atoms": 0.125, "formation_energy_eV_per_atom": -1.882, "structure_is_from": "the Materials Project"}], "energy_above_that_mixture_meV_per_atom": 52}, "notes_on_the_results": {"notes": ["Through its 5 F, Tl shares edges with 4 Tl and 4 Ag, and corners with 4 Tl (Tl–F–Tl 150°). Through its 5 F, Ag shares edges with 4 Tl and 4 Ag, and corners with 4 Ag (Ag–F–Ag 152°).", "No moments survive from a start with parallel spins.", "The band gap is indirect, from a point near k = (0.5, 0.13, 0) to the zone-boundary point k = (0, 0, 1). The least direct gap lies at the zone-boundary point k = (0.5, 0, 1). Here k is in the reciprocal axes of the conventional cell."]}, "run_times": {"relaxation_and_ground_state": ["The learned potential PET-MAD, first guess at the structure, which DFT may not use (4 atoms): 16 s on 4 vCPUs (AMD EPYC).", "Our DFT code, r²SCAN single point, 2 runs (4 atoms): 5 s (120 k-points) and 7 s (144 k-points, spin-polarised) on 4 vCPUs (Intel Xeon).", "Our DFT code, r²SCAN relaxation, 2 runs (4 atoms): 12 s (144 k-points, 6 steps) and 12 s (540 k-points, 3 steps) on 4 vCPUs (Intel Xeon).", "Our DFT code, r²SCAN single point with band energies, 2 runs (4 atoms, 144 k-points): 6 s (bands at 20 k-points) and 10 s (bands at 150 k-points) on 4 vCPUs (Intel Xeon).", "Our DFT code, r²SCAN+SOC single point with band energies (4 atoms, 120 k-points, bands at 12 k-points): 10 s on 4 vCPUs (Intel Xeon).", "Together these used 5.2 vCPU-minutes."]}}